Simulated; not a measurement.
{"formula": "K2AgBr3", "space_group": "Pnma", "property": "orbital make-up of the electronic states", "method": {"name": "r²SCAN+rVV10, with Löwdin's projections of the states", "program": "our DFT code", "known_error": "In our tests on 61 crystals, our DFT code and VASP agreed within 0.05 eV on a centre and 1 point on a share nine times in ten, but another choice of orbitals often changes a share by 10 to 60% of itself, and typically moves a centre by 0.1 eV, or by 0.3 for an early metal's d and 0.7 for a metal's p."}, "notes": ["Our DFT code projects the states on free atoms' orbitals, made orthogonal by Löwdin's method, and our own script averages over energy, so counts and shares are approximate.", "A shell's centre is the mean energy of the middle 80% of its filled states, over all its element's atoms, and its marks are the means around their 10% and 90% points. Its count includes its share of the bonds, so a formally empty shell has one too.", "Energies are from the valence-band top, and states are counted down to −12 eV, or −17 for K 3p and Br 4p. A shell may have gaps between its marks, so its centre is a mean and needn't be a level. Weight in a distant band can pull a mark far out, and the centre too.", "The shares of the highest filled and the lowest empty state are means over any states that are degenerate with them. Those within 0.3 eV can differ, since a flatter band nearby can outweigh that state.", "These states are calculated without spin–orbit coupling, which would split Br 4p.", "The remaining notes are on the crystal's structure and ground state.", "r²SCAN+rVV10 puts Cu's and Ag's filled d levels too high, so such a compound's gap is typically 1 to 2 eV too narrow, and can close."], "caution": "Some of these results are doubtful; see the notes after them.", "structure": {"cell": {"a": 9.215, "b": 4.49, "c": 17.975}, "sites": [["K", "4c", 0.0694, 0.25, 0.2132], ["K", "4c", 0.2431, 0.25, 0.9624], ["Ag", "4c", 0.1213, 0.25, 0.6351], ["Br", "4c", 0.0177, 0.25, 0.4048], ["Br", "4c", 0.198, 0.25, 0.7792], ["Br", "4c", 0.387, 0.25, 0.5731]], "relaxed_in": "r²SCAN+rVV10", "starting_structure": "a calculated one from the Alexandria database"}, "values": {"filled_shells": {"K 3p": {"electrons_per_atom": 6.0, "centre_eV": -12.42, "lower_mark_eV": -12.5, "upper_mark_eV": -12.3}, "Ag 4d": {"electrons_per_atom": 9.9, "centre_eV": -2.02, "lower_mark_eV": -3.2, "upper_mark_eV": -0.4}, "Br 4p": {"electrons_per_atom": 5.7, "centre_eV": -1.68, "lower_mark_eV": -3.1, "upper_mark_eV": -0.4}}, "shares_within_0.3_eV_of_the_valence_band_top_percent": {"Br 4p": 63, "Ag 4d": 35, "the rest": 2}, "shares_within_0.3_eV_of_the_conduction_band_bottom_percent": {"Br 4p": 9, "the rest": 91}, "shares_of_the_highest_filled_state_percent": {"Br 4p": 61, "Ag 4d": 38, "the rest": 1}, "shares_of_the_lowest_empty_state_percent": {"Br 4p": 6, "the rest": 94}}, "ground_state": {"method": "r²SCAN+rVV10", "program": "our DFT code", "energy_above_hull_meV_per_atom": 4, "magnetic_order": "none"}, "notes_on_the_results": {"notes": ["The highest energy at which K 3p holds most of the states is −12.24 eV, and the next band begins 8.65 eV above that.", "The rest of the states lies in shells that aren't named, such as most elements' outer s, or in no orbital, as between the atoms. At the conduction-band bottom it is so large that the named shells are a poor description. Most metals' empty p shells aren't projected on, so their neighbours' counts and shares take in part of that weight."]}, "run_times": {"this_property": ["Our DFT code, r²SCAN+rVV10 single point with density of states (24 atoms, 54 k-points, 312-point k-mesh for the density of states): 2.1 min on 16 vCPUs (Intel Xeon)."]}}